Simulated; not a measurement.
{"material": "amorphous Si₆₇N₃₃ at 2.327 g/cm³", "nominal_atomic_percent": {"N": 33.0, "Si": 67.0}, "how_its_cells_were_made": "Learned potentials (NEPs) cooled 6 melts of about 100 atoms (starting temperature 3100 to 3600 K) at 5.5 to 95 K/ps, at the stated density. Of several coolings of each, the amorphous one of lowest energy was annealed by the learned potential PET-MAD. The amorphous ones were 6 from NEP89. VASP, in r²SCAN+rVV10 without spin, then relaxed each glass's atoms at 0 K. Springs hindered gas molecules from forming while it was hot. The density is an input. So fast a quench leaves far more dangling bonds than a real film has, and the composition may really crystallise or unmix.", "cell": "Number 4 of 6. One cell's values scatter about the glass's.", "atoms_in_the_cell": {"N": 34, "Si": 69}, "structure": {"method": "A learned potential's quench, last relaxed in r²SCAN+rVV10 by our DFT code.", "cubic_cell_side_angstrom": 11.988, "positions_angstrom": {"N": [[1.51, 11.5, 6.54], [7.71, 2.2, 8.99], [7.04, 10.53, 4.41], [8.68, 5.1, 9.82], [6.57, 1.12, 11.42], [6.42, 4.69, 8.3], [9.01, 5.6, 5.03], [2.49, 3.66, 4.57], [6.36, 5.61, 5.76], [5.3, 7.31, 7.73], [8.26, 3.47, 3.59], [5.14, 8.09, 5.05], [6.35, 1.3, 4.32], [7.86, 6.08, 0.33], [3.74, 5.65, 6.04], [5.03, 9.31, 9.59], [4.57, 0.19, 6.45], [4.73, 4.6, 3.45], [6.53, 3.9, 11.06], [5.21, 5.3, 1.1], [3.39, 9.47, 7.08], [7.33, 0.45, 6.73], [7.79, 8.05, 5.36], [5.84, 6.64, 10.44], [3.4, 2.75, 1.79], [3.46, 1.18, 4.14], [6.1, 9.91, 6.99], [5.91, 11.88, 9.04], [5.03, 3.14, 5.91], [9.87, 1.2, 7.18], [7.96, 3.26, 6.42], [9.1, 0.53, 4.52], [6.2, 2.73, 1.73], [6.89, 6.42, 3.15]], "Si": [[2.06, 8.33, 6.58], [1.1, 6.84, 10.55], [3.39, 1.52, 0.52], [6.04, 10.0, 0.94], [0.83, 11.48, 8.13], [3.21, 11.02, 6.17], [8.89, 6.69, 8.99], [9.26, 3.09, 0.46], [1.77, 8.22, 4.2], [4.85, 1.49, 5.25], [9.93, 8.96, 10.49], [7.38, 3.89, 9.51], [9.24, 5.25, 11.47], [0.23, 10.15, 1.23], [5.27, 0.08, 0.05], [1.03, 10.42, 3.45], [5.25, 6.09, 2.7], [4.91, 8.98, 7.88], [9.2, 8.54, 2.59], [4.15, 9.95, 2.29], [11.05, 6.46, 7.79], [2.21, 10.95, 9.93], [0.37, 9.1, 9.91], [3.17, 11.42, 3.85], [10.64, 8.48, 0.77], [1.14, 4.56, 5.27], [5.07, 8.16, 10.92], [11.55, 4.97, 2.19], [7.47, 0.15, 5.02], [6.5, 9.2, 5.42], [7.68, 10.34, 2.7], [10.52, 9.98, 6.51], [10.49, 1.04, 5.51], [10.46, 6.51, 5.48], [7.5, 6.43, 4.79], [0.02, 8.63, 7.66], [4.82, 3.77, 1.95], [2.49, 2.43, 3.34], [9.22, 4.38, 2.4], [7.0, 2.62, 0.18], [10.59, 1.48, 1.47], [0.93, 5.21, 8.82], [4.68, 11.01, 9.99], [4.03, 4.28, 5.01], [6.3, 5.51, 11.74], [0.29, 6.31, 3.98], [8.85, 0.5, 2.73], [5.08, 6.7, 6.14], [0.11, 11.31, 5.39], [4.1, 7.99, 3.58], [2.19, 5.95, 6.9], [11.24, 3.15, 4.97], [9.46, 11.36, 10.2], [7.2, 2.16, 3.05], [11.29, 11.94, 11.9], [8.21, 6.43, 2.02], [9.45, 8.53, 5.01], [2.93, 7.73, 11.8], [8.25, 1.82, 7.35], [7.23, 0.72, 9.89], [0.15, 2.72, 2.78], [10.4, 11.75, 8.06], [8.98, 3.87, 5.1], [1.62, 0.26, 11.75], [2.49, 9.79, 0.64], [5.97, 11.61, 7.34], [6.41, 4.09, 6.62], [11.33, 6.27, 0.17], [6.4, 6.42, 8.76]]}}, "density": {"method": "It's an input.", "g_per_cm3": 2.33}, "pressure": {"method": "The static pressure at that density, in r²SCAN+rVV10 by our DFT code.", "known_error": "It was within 1.5 GPa of VASP's in 19 films. It depends on the quench, and isn't a prediction of a deposited film's stress.", "gpa": -4.2}, "thermal_conductivity": {"method": "Calculated by the harmonic theory of Allen and Feldman, in r²SCAN+rVV10 without spin, by our plane-wave PAW DFT code. That relaxed the cell's atoms again at its volume, to 0.003 eV/Å, and found its force constants by perturbation theory, at 500 eV and the k-point (¼, ¼, ¼). They were interpolated to 4×4×4 wavevectors, with the long-ranged forces of the Born charges. A mode's diffusivity sums its couplings to the others by the heat flux, and we gave that sum's delta function a Gaussian's standard deviation of 1.3 meV, which is four spacings of the lower half of the modes. The modes have Bose–Einstein statistics, and the structure is frozen at every temperature. Anharmonicity, the long free paths of sound waves, any electrons' heat and a film's interfaces are left out.", "known_error": "It failed its check, and can read far too low. For 17 films of silicon nitride, silicon and carbon at room temperature, it gave a median 0.7 of the measured value, and 0.4 to 1.0 for eight in ten. It told them apart no better than one constant does. Hydrogenated silicon came out at a third of the measured value, and a bulk diamond-like carbon at under a tenth. Three carbon films read 0.8 to 1.5 at room temperature, and 0.4 to 0.9 at 100 K.", "cautions": ["Some of these results are doubtful; see the notes after them."], "at_300_k_w_per_m_k": 0.801, "along_x_y_and_z_at_300_k_w_per_m_k": [0.735, 0.872, 0.795], "by_temperature_w_per_m_k": {"100 K": 0.391, "150 K": 0.561, "200 K": 0.673, "250 K": 0.749, "300 K": 0.801, "400 K": 0.865, "500 K": 0.9, "600 K": 0.922}, "notes_on_the_results": {"cautions": ["In this cell, halving or doubling the Gaussian changes the value at 100 K by 15%."]}}, "dielectric_response": {"method": "Perturbation theory in r²SCAN+rVV10 by our DFT code, on a shifted 2×2×2 mesh, with the ions' part from the harmonic modes at Γ. One soft mode can dominate that part in a cell.", "known_error": "These weren't checked against measurements, and defect levels in a quenched cell's gap can inflate them. In 16 cells the electronic constant was a median 7% above that of a method in VASP, and the static one 11%.", "electronic_dielectric_constant": 8.86, "static_dielectric_constant": 12.0, "mean_born_charges_e": {"N": -3.11, "Si": 1.53}}, "notes_on_the_results": {"remarks": ["The cells that count have small voids, as 2% of their volume lies over 2.5 Å from any atom."]}, "run_times": ["r²SCAN+rVV10 relaxation, perturbation theory with a field and Allen–Feldman sums in our DFT code (103 atoms): 951 s on 16 vCPUs (AMD EPYC)."]}